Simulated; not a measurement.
{"material": "amorphous Si₇₁Ca₂₉ oxide", "nominal_atomic_percent": {"Ca": 10.7, "O": 63.1, "Si": 26.2}, "how_its_cells_were_made": "The learned potential PET-MAD-S 1.6 cooled 6 melts of about 99 atoms (starting temperature 3900 to 4400 K) at 85 to 96 K/ps, with its pressure corrected to DFT's, to 45% of their starting temperature, and then to 300 K in a few ps. VASP, in r²SCAN+rVV10 without spin, then relaxed each glass's atoms and volume at 0 K. Springs kept the hot anions from pairing. So fast a quench leaves more disorder than a real glass has, and the composition may really crystallise or unmix.", "cell": "Number 3 of 6. One cell's values scatter about the glass's.", "atoms_in_the_cell": {"Ca": 11, "O": 63, "Si": 26}, "structure": {"method": "A learned potential's quench, last relaxed in r²SCAN+rVV10 by our DFT code.", "cubic_cell_side_angstrom": 11.09, "positions_angstrom": {"Ca": [[5.65, 8.4, 8.65], [1.04, 6.83, 3.08], [2.8, 4.73, 4.97], [1.8, 0.84, 6.51], [10.7, 10.44, 8.98], [7.83, 5.01, 8.72], [6.4, 0.28, 9.9], [2.38, 2.57, 9.78], [10.35, 9.0, 5.87], [10.87, 4.36, 7.27], [1.11, 5.95, 10.54]], "O": [[9.39, 6.43, 1.86], [8.55, 2.14, 1.77], [4.82, 3.15, 9.57], [3.61, 4.94, 2.29], [10.63, 0.32, 6.76], [2.87, 6.97, 4.36], [6.56, 10.11, 7.69], [3.8, 2.81, 0.77], [6.19, 6.43, 7.74], [8.8, 0.53, 9.65], [8.08, 0.95, 6.6], [6.24, 9.19, 10.72], [5.73, 0.43, 5.49], [10.2, 7.26, 4.28], [3.99, 0.48, 10.23], [1.35, 5.67, 6.46], [2.23, 7.14, 8.55], [4.8, 2.78, 4.58], [6.46, 1.38, 3.12], [9.69, 8.46, 8.29], [7.26, 3.32, 5.04], [5.83, 3.88, 7.39], [9.96, 2.35, 8.2], [9.0, 4.9, 3.99], [10.26, 5.82, 8.91], [0.97, 4.72, 3.63], [1.64, 4.12, 0.54], [9.7, 2.75, 5.66], [8.46, 8.76, 1.1], [8.04, 3.15, 9.8], [10.51, 0.28, 1.57], [5.52, 4.77, 0.44], [8.34, 6.89, 10.28], [2.07, 7.34, 0.93], [1.67, 0.48, 8.95], [8.73, 4.91, 6.65], [5.27, 8.11, 4.56], [10.51, 7.69, 10.78], [1.26, 2.62, 5.17], [4.03, 0.56, 3.45], [10.35, 2.27, 10.95], [7.58, 7.15, 3.7], [0.58, 9.1, 2.02], [10.17, 10.17, 4.02], [7.29, 11.06, 1.03], [5.91, 1.42, 7.94], [3.13, 9.61, 1.97], [1.43, 0.07, 3.31], [3.72, 8.14, 6.64], [3.43, 2.37, 7.5], [3.04, 9.61, 4.65], [1.26, 9.29, 7.12], [6.25, 2.14, 0.53], [5.38, 5.26, 5.28], [10.84, 2.59, 2.68], [5.46, 6.83, 2.17], [2.31, 2.72, 2.82], [1.77, 4.56, 8.82], [3.76, 5.39, 7.23], [6.1, 4.39, 2.92], [3.4, 9.47, 8.75], [6.3, 9.18, 2.44], [1.83, 9.8, 10.79]], "Si": [[9.58, 1.53, 6.76], [7.0, 9.47, 1.0], [5.26, 1.24, 4.18], [1.93, 8.92, 1.07], [2.79, 10.68, 9.73], [10.12, 1.85, 1.45], [4.9, 2.67, 8.0], [5.16, 5.28, 1.95], [5.18, 3.22, 0.04], [2.72, 3.7, 1.62], [9.73, 7.27, 9.32], [5.93, 3.95, 4.46], [2.91, 10.51, 3.29], [9.13, 7.41, 0.59], [6.17, 7.81, 3.26], [2.26, 5.67, 7.76], [3.7, 8.15, 5.0], [2.52, 8.54, 7.7], [7.15, 1.43, 1.68], [0.01, 10.46, 2.8], [9.2, 2.08, 9.72], [9.06, 6.47, 3.53], [8.69, 4.03, 5.33], [6.6, 0.37, 6.87], [5.34, 5.37, 6.94], [0.94, 3.1, 3.66]]}}, "density": {"method": "The volume that VASP's r²SCAN+rVV10 gave after the learned potential's quench.", "known_error": "It was 4% from the measured density (root mean square) in 45 oxide glasses and dense films.", "g_per_cm3": 2.65}, "thermal_conductivity": {"method": "Calculated by the harmonic theory of Allen and Feldman, in r²SCAN+rVV10 without spin, by our plane-wave PAW DFT code. That relaxed the cell's atoms again at its volume, to 0.003 eV/Å, and found its force constants by perturbation theory, at 500 eV and Γ. They were interpolated to 4×4×4 wavevectors, with the long-ranged forces of the Born charges. A mode's diffusivity sums its couplings to the others by the heat flux, and we gave that sum's delta function a Gaussian's standard deviation of 1.3 meV, which is four spacings of the lower half of the modes. The modes have Bose–Einstein statistics, and the structure is frozen at every temperature. Anharmonicity, the long free paths of sound waves, any electrons' heat and a film's interfaces are left out.", "known_error": "It usually reads low, and it failed its check on films. For about 55 bulk oxide glasses at room temperature, it gave a median 0.8 of the measured value, and 0.65 to 1.1 for eight in ten. About a quarter of those were measured as diffusivities, which we multiplied by our own heat capacities. For 19 oxide and nitride films the median was 0.8 too, but that range was 0.5 to 1.6, and it predicted the changes between one laboratory's films no better than assuming none. In–Zn and In–Ga–Zn oxides read 0.45 to 0.75, and no oxide of Hf or Zr could be checked. Other temperatures are nearly unchecked, and the cold values can be much lower still, as Si₃N₄'s was at 100 K.", "at_300_k_w_per_m_k": 0.832, "along_x_y_and_z_at_300_k_w_per_m_k": [0.757, 0.824, 0.913], "by_temperature_w_per_m_k": {"100 K": 0.446, "150 K": 0.602, "200 K": 0.705, "250 K": 0.778, "300 K": 0.832, "400 K": 0.905, "500 K": 0.95, "600 K": 0.98}}, "dielectric_response": {"method": "Perturbation theory in r²SCAN+rVV10 by our DFT code, on a shifted 2×2×2 mesh, with the ions' part from the harmonic modes at Γ. One soft mode can dominate that part in a cell.", "known_error": "These weren't themselves checked against measurements. In 356 oxide cells both constants were a median 2% above those of a method in VASP, whose static constant erred by about 25% against measured oxides. That one was 1.6 to 1.8 times too high for five of nine films with much La or Zr, and only 0.4 to 0.6 of the four highest measured constants, those of Nb₂O₅, SrTa₂O₆, LaLuO₃ and a bismuth borate.", "electronic_dielectric_constant": 2.51, "static_dielectric_constant": 6.71, "mean_born_charges_e": {"Ca": 2.34, "O": -1.71, "Si": 3.15}}, "run_times": ["r²SCAN+rVV10 relaxation, perturbation theory with a field and Allen–Feldman sums in our DFT code (100 atoms): 398 s on 16 vCPUs (AMD EPYC)."]}